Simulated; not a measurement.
{"formula": "CoVO3", "space_group": "P-1", "property": "magnetic ordering temperature, exchange couplings and magnons", "method": {"name": "r²SCAN+U (U = 2.3 eV on Co and 1 eV on V) fit to collinear orders' energies, with a classical Monte Carlo", "program": "The DFT code and UppASD 6.0.2", "known_error": "On oxides and fluorides with a U it was mostly too low, and came within a quarter of the measured ordering temperature for 7 of 9 in our first test but only 1 of 11 in a second, where it gave 0.1 to 2 times the measured one, and it was far too high for a ferromagnetic iodide."}, "notes": ["The couplings are from the energies of collinear orders, with the relaxed crystal held. 26 runs were made, in cells of up to 20 atoms. The k-meshes have 48 to 100 points.", "The magnons are from linear spin-wave theory without anisotropy.", "The Curie–Weiss temperature is much rougher than an ordering temperature, and can have the wrong sign where couplings compete.", "A coupling's neighbours are the number of such pairs that an atom of its first site has, on average.", "With a U the couplings and magnons may still be too strong. Classical spins order too low, which can hide that in the temperature.", "The remaining notes are on the crystal's structure and ground state.", "In our tests on oxides, the gap in r²SCAN with a U missed measured ones by 0.5 eV on average, and was about as often too wide as too narrow.", "r²SCAN+U can choose the wrong magnetic order, or give one to a crystal that really has none."], "values": {"neel_temperature_K": 110, "mean_field_temperature_K": 183, "curie_weiss_temperature_K": -0.84, "model_keeps_the_order": true, "magnon_bandwidth_meV": 107, "fastest_magnon_speed_km_per_s": 8.3, "slowest_magnon_speed_km_per_s": 4.1, "mean_spins_with_what_they_induce_μB": {"Co": 3.0, "V": 1.0}, "chief_couplings": [{"pair": "V–V", "distance_Å": 2.86, "neighbours": 1, "spins": "opposed", "J_meV": -15.1}, {"pair": "V–V", "distance_Å": 2.99, "neighbours": 1, "spins": "opposed", "J_meV": 3.0}, {"pair": "Co–V", "distance_Å": 2.88, "neighbours": 1, "spins": "opposed", "J_meV": -1.7}, {"pair": "Co–V", "distance_Å": 3.29, "neighbours": 1, "spins": "parallel", "J_meV": 7.5}, {"pair": "Co–V", "distance_Å": 3.41, "neighbours": 1, "spins": "opposed", "J_meV": -13.7}, {"pair": "Co–V", "distance_Å": 3.44, "neighbours": 1, "spins": "opposed", "J_meV": -0.9}, {"pair": "Co–V", "distance_Å": 3.56, "neighbours": 1, "spins": "opposed", "J_meV": 2.6}, {"pair": "Co–V", "distance_Å": 3.74, "neighbours": 1, "spins": "opposed", "J_meV": -10.4}, {"pair": "Co–V", "distance_Å": 3.74, "neighbours": 1, "spins": "parallel", "J_meV": 5.9}, {"pair": "Co–V", "distance_Å": 3.8, "neighbours": 1, "spins": "parallel", "J_meV": 1.8}, {"pair": "Co–V", "distance_Å": 3.8, "neighbours": 1, "spins": "opposed", "J_meV": -1.0}, {"pair": "Co–Co", "distance_Å": 2.92, "neighbours": 1, "spins": "parallel", "J_meV": 2.9}, {"pair": "Co–Co", "distance_Å": 2.97, "neighbours": 1, "spins": "opposed", "J_meV": 3.4}, {"pair": "Co–Co", "distance_Å": 3.02, "neighbours": 1, "spins": "parallel", "J_meV": 1.4}]}, "measured": ["Measured: Curie-Weiss temperature -22 K (ilmenite type, triclinic, corrected for atomic diamagnetism, Curie-Weiss fit).", "Measured: Néel temperature 142 K (triclinic distorted ilmenite)."], "structure": {"cell": {"a": 4.921, "b": 5.04, "c": 5.415, "alpha": 62.44, "beta": 89.76, "gamma": 61.57}, "sites": [["Co", "2i", 0.1501, 0.2126, 0.4295], ["V", "2i", 0.3553, 0.7841, 0.0524], ["O", "2i", 0.0738, 0.7111, 0.2341], ["O", "2i", 0.2696, 0.6685, 0.7652], ["O", "2i", 0.4648, 0.9857, 0.2386]], "relaxed_in": "r²SCAN+U (U = 2.3 eV on Co and 1 eV on V)", "starting_structure": "a calculated one from the Materials Project"}, "ground_state": {"method": "r²SCAN+U", "program": "dft", "energy_above_hull_meV_per_atom": 15, "magnetic_order": "antiferromagnetic"}, "notes_on_the_results": {"notes": ["They are fitted to E = −Σ J e·e over pairs of unit vectors, so a positive J favours parallel spins. There are 16 couplings, out to 3.8 Å, which take in those of longer bonds. Of the couplings, 2 are too small to tell from none, and taken as none. The fit misses the energies by 0.44 meV per spin, where those energies span 48 meV per spin.", "All of one atom's couplings add up to: Co +41.3, V +52.6 meV. In such a sum each counts as positive where it favours this order. In the model, parallel spins lie 30 meV per spin above this order, with the structure held.", "In the model this order is stable against every small turn, so no spiral, canting or other order lies lower.", "With the same couplings, quantum spins that all had one S would have mean-field and Curie–Weiss temperatures (S + 1)/S times as large as these classical ones. But the model's moments differ in size, and if the real spins do too, no such factor holds.", "The remaining notes are on the crystal's structure and ground state.", "The crystal's relaxation began in space group P1 with 10 atoms in the primitive cell, and ended within 0.03 Å of the higher symmetry of space group P-1."]}, "run_times": {"this_property": ["r²SCAN+U single point, 21 runs (20 atoms, spin-polarised): from 6 s (48 k-points) to 35 s (60 k-points) on 16 vCPUs, summing to 4.9 min.", "r²SCAN+U single point, 5 runs (10 atoms, 100 k-points, spin-polarised): 12 to 17 s each on 4 vCPUs (AMD EPYC), summing to 74 s.", "UppASD, classical Heisenberg Monte Carlo temperature scan with the model's ground state and spin waves (8 spins and 46 couplings per cell, supercells of some thousands of spins): 28 s on 16 vCPUs (AMD EPYC).", "Together these used 91 vCPU-minutes."]}}